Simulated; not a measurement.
{"formula": "Tl2Zn3TcF12", "space_group": "R-3m", "property": "band gap", "method": {"name": "HSE06, without phonons or spin–orbit coupling", "program": "dft", "known_error": "In our one test on a magnet of a 4d or 5d metal HSE06's gap was about 2 eV wider than the measured one, and in 44 magnetic insulators of 3d metals it missed by 0.7 eV on average."}, "notes": ["The least direct gap is taken within one spin.", "Excitations within a partly filled d shell can absorb light far below this gap.", "Spin–orbit coupling, which is left out, may change this gap.", "Coordinates of k are in the reciprocal axes of the conventional cell.", "The remaining notes are on the crystal's structure and ground state.", "r²SCAN can choose the wrong magnetic order, or give one to a crystal that really has none."], "caution": "The crystal's structure or ground state is in some doubt; see the notes after the results.", "values": {"band_gap_eV": 4.39, "gap_type": "between opposite spins", "valence_top_at": "zone-boundary point k = (0.5, 0, 0.5)", "conduction_bottom_at": "Γ", "least_direct_gap_eV": 4.49, "least_direct_gap_at": "Γ", "band_gap_with_spin_orbit_eV": null}, "structure": {"cell": {"a": 7.241, "c": 19.036}, "sites": [["Tl", "6c", 0, 0, 0.4082], ["Zn", "9d", 0.5, 0, 0.5], ["Tc", "3a", 0, 0, 0], ["F", "18h", 0.1274, 0.8726, 0.9423], ["F", "18h", 0.1353, 0.8647, 0.1891]], "relaxed_in": "r²SCAN", "starting_structure": "a calculated one from the Alexandria database"}, "ground_state": {"method": "r²SCAN", "program": "dft", "energy_above_hull_meV_per_atom": 46, "band_gap_eV": 2.79, "band_gap_with_spin_orbit_eV": 2.73, "magnetic_order": "ferromagnetic", "kind_of_order_is_decided_in_this_method": false}, "notes_on_the_results": {"notes": ["The valence top is in the majority spin, and the conduction bottom in the other.", "HSE06 with spin–orbit coupling isn't set up here for magnets. The change that the coupling makes in r²SCAN would leave a gap of 4.33 eV, but what it does to this partly filled shell there needn't hold in HSE06.", "The remaining notes are on the crystal's structure and ground state.", "The magnetic order is undecided, since the lowest states are too close to rank with confidence. The spins lie 7.2 Å or more apart and hardly couple, so they would be paramagnetic at all but the lowest temperatures."]}, "run_times": {"this_property": ["HSE06 single point with band energies (18 atoms, 3×3×3 k-mesh, bands at 3 k-points, spin-polarised): 85 s on 16 vCPUs (Intel Xeon)."]}}